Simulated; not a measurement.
{"formula": "YAuS2", "space_group": "P6_3/mmc", "property": "spin–orbit splittings at the band edges", "method": {"name": "r²SCAN with spin–orbit coupling", "program": "dft", "known_error": "In our tests on 11 semiconductors with no atom heavier than tellurium, r²SCAN's split-off energies were typically 5% under the measured ones (in Carrier and Wei, arXiv:cond-mat/0403409), while its gaps are usually too narrow, and its spin splittings have had only one test against measurement (Sakano et al., arXiv:1205.3005)."}, "notes": ["The bands, and so the gap, were made self-consistent with spin–orbit coupling, with no atom moved.", "The crystal has an inversion, which with time reversal keeps every level twofold, so no band's spins are split.", "The remaining notes are on the crystal's structure and ground state.", "The gap in r²SCAN+rVV10 is typically 20 to 30% too narrow, by our tests.", "With spin–orbit coupling a gap in r²SCAN+rVV10 is usually too narrow, so it needn't be nearer the real one than the gap without."], "caution": "The crystal's structure or ground state is in some doubt; see the notes after the results.", "structure": {"cell": {"a": 4.061, "c": 14.715}, "sites": [["Y", "2a", 0, 0, 0], ["Au", "2c", "1/3", "2/3", 0.25], ["S", "4f", "1/3", "2/3", 0.0951]], "relaxed_in": "r²SCAN+rVV10", "starting_structure": "a calculated one, made by putting other elements into a structure from the Materials Project or the Crystallography Open Database and relaxing it with the learned potential PET-OMat"}, "values": {"r²SCAN_gap_without_the_coupling_eV": 1.91, "r²SCAN_gap_with_the_coupling_eV": 1.73, "valence_top_at": "Γ", "conduction_bottom_at": "M", "valence_spin_splitting_meV": 0, "valence_spin_splitting_coefficient_α_eV_Å": 0, "conduction_spin_splitting_meV": 0, "conduction_spin_splitting_coefficient_α_eV_Å": 0}, "ground_state": {"method": "r²SCAN+rVV10", "program": "dft", "energy_above_hull_meV_per_atom": 79, "magnetic_order": "none"}, "notes_on_the_results": {"notes": ["Without the coupling, neither edge is a threefold level that lies clear of the other bands, so no split-off energy is given.", "The remaining notes are on the crystal's structure and ground state.", "Another structure of this formula, one built by analogy with a form of YCuS₂, in space group Pnma, lies 38 meV per atom below the crystal."]}, "run_times": {"this_property": ["r²SCAN single point, 2 runs (8 atoms): 8 s (72 k-points) and 8 s (243 k-points) on 4 vCPUs (AMD EPYC).", "r²SCAN single point with band energies, 2 runs (8 atoms, 72 k-points): 7 s (bands at 8 k-points) and 11 s (bands at 47 k-points) on 4 vCPUs (AMD EPYC).", "r²SCAN+SOC single point with band energies (8 atoms, 72 k-points, with a search for the band edges over many further k-points): 6 s on 16 vCPUs (AMD EPYC).", "Together these used 3.9 vCPU-minutes."]}}